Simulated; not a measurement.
{"material": "Cr(110) on MoO₂(100) (tugarinovite structure)", "family": "metal films on metallic oxides", "design": {"metal": "Cr(110)", "substrate": "MoO2(100)"}, "interface": "Cr(110) on MoO₂(100) (tugarinovite structure)", "metal_structure": "bcc", "model": "A clean film on a clean face, at 0 K. It is strained to a common cell with at least six of its atoms to a layer, and never to a smaller one or a multiple of that, even where the two lattices match, so it usually meets the face at many different sites. The work of adhesion is the work to part them, or twice the metal's surface energy if that is less. The contact angle follows from it by the Young–Dupré equation.", "method": "r²SCAN+rVV10 with PAW at 450 eV, in our DFT code. The learned potential PET-MAD searched for the face's reconstruction and the film's placing, and DFT relaxed the lowest that it found, with the ceramic's lower half held and the film's outer layers rigid. There is no dipole correction. Each material's crystal and surface energy, and an insulator's band edges, were calculated once beforehand, and aren't among this design's timed runs.", "check_against_measurements": {"summary": "No measurement of wetting was found for these crystals, so the values are unchecked. On insulating oxides and halides, the same method's changes were 0.73 J/m² off, against 0.84 for predicting none.", "properties": {}}, "known_limit": "There is no Hubbard U, and no spin unless the metal is a magnet, so the oxide's metal ions at the cut face may be poorly described.", "warnings": ["This method makes chromium far too magnetic, with 2.4 to 2.8 μB inside test films and a lattice constant of 2.945 Å in our DFT code, and 2.7 μB and 2.950 Å for the crystal in VASP, against a measured 0.62 μB and 2.884 Å (as quoted by Harris-Lee et al. 2021, arXiv:2103.02532). Held nonmagnetic, in cells of other strains, its surface energy was a quarter higher, and its work to part about 0.1 J/m² higher on three oxides and 1.0 higher on one nitride. So its values needn't be real chromium's.", "The pair was screened for reactions by a potential with no spin, which can miss this metal's."], "work_of_adhesion_J_per_m2": 2.77, "work_to_part_J_per_m2": 2.77, "work_to_part_before_sides_relax_J_per_m2": 3.56, "work_to_part_by_PET_MAD_J_per_m2": 2.73, "given_back_as_sides_relax_J_per_m2": {"film": 0.08, "ceramic": 0.71}, "contact_angle_degrees": 97, "metal_surface_energy_J_per_m2": 3.13, "ceramic_surface_energy_mean_of_both_faces_J_per_m2": 1.7, "first_layer_above_highest_ceramic_atom_angstrom": 1.57, "first_layer_to_nearest_ceramic_atom": {"Cr–O": {"least_angstrom": 1.88, "mean_angstrom": 2.34, "film_atoms": 18, "film_atoms_near_the_least": 12, "near_means_within_angstrom": 0.35}, "Cr–Mo": {"least_angstrom": 2.72, "mean_angstrom": 2.96, "film_atoms": 18, "film_atoms_near_the_least": 14, "near_means_within_angstrom": 0.35}}, "in_the_top_angstrom_of_a_cell_of_the_bare_face": "2 O and 2 Mo", "area_angstrom2": 109.4, "film_principal_strains": [0.0154, -0.0237], "angle_as_laid_between_film_shortest_in_plane_bond_and_face_shortest_repeat_degrees": 30.0, "k_mesh": [3, 2, 1], "crystals": ["MoO₂ is indexed in P21/c, with a = 5.522 Å, b = 4.864 Å, c = 5.625 Å, β = 120.2°, as DFT relaxed it. It started from the Materials Project's entry mp-559140, which PET-MAD relaxed first."], "structure_relaxed_by_PET_MAD": {"cell_angstrom": [[-9.727, 0.0, 0.0], [-4.864, -11.25, 0.0], [0.0, 0.0, 27.102]], "elements": ["O", "O", "O", "O", "O", "O", "O", "O", "Mo", "Mo", "Mo", "Mo", "Mo", "Mo", "Mo", "Mo", "O", "O", "O", "O", "O", "O", "O", "O", "O", "O", "O", "O", "O", "O", "O", "O", "Mo", "Mo", "Mo", "Mo", "Mo", "Mo", "Mo", "Mo", "O", "O", "O", "O", "O", "O", "O", "O", "O", "O", "O", "O", "O", "O", "O", "O", "Mo", "Mo", "Mo", "Mo", "Mo", "Mo", "Mo", "Mo", "O", "O", "O", "O", "O", "O", "O", "O", "O", "O", "O", "O", "O", "O", "O", "O", "Mo", "Mo", "Mo", "Mo", "Mo", "Mo", "Mo", "Mo", "O", "O", "O", "O", "O", "O", "O", "O", "Cr", "Cr", "Cr", "Cr", "Cr", "Cr", "Cr", "Cr", "Cr", "Cr", "Cr", "Cr", "Cr", "Cr", "Cr", "Cr", "Cr", "Cr", "Cr", "Cr", "Cr", "Cr", "Cr", "Cr", "Cr", "Cr", "Cr", "Cr", "Cr", "Cr", "Cr", "Cr", "Cr", "Cr", "Cr", "Cr", "Cr", "Cr", "Cr", "Cr", "Cr", "Cr", "Cr", "Cr", "Cr", "Cr", "Cr", "Cr", "Cr", "Cr", "Cr", "Cr", "Cr", "Cr", "Cr", "Cr", "Cr", "Cr", "Cr", "Cr", "Cr", "Cr", "Cr", "Cr", "Cr", "Cr", "Cr", "Cr", "Cr", "Cr", "Cr", "Cr"], "positions_angstrom": [[-8.379, -3.522, 5.5], [-3.515, -3.522, 5.5], [-8.379, -9.148, 5.5], [-13.243, -9.148, 5.5], [-8.644, -0.71, 5.5], [-3.781, -0.71, 5.5], [-8.644, -6.335, 5.5], [-3.781, -6.335, 5.5], [-7.446, -1.902, 6.249], [-2.582, -1.902, 6.249], [-7.446, -7.527, 6.249], [-12.31, -7.527, 6.249], [-9.577, -4.714, 6.249], [-4.713, -4.714, 6.249], [-9.577, -10.34, 6.249], [-4.713, -10.34, 6.249], [-5.938, -3.177, 6.699], [-10.801, -3.177, 6.699], [-5.938, -8.802, 6.699], [-10.801, -8.802, 6.699], [-6.222, -0.364, 6.699], [-1.358, -0.364, 6.699], [-6.222, -5.99, 6.699], [-11.085, -5.99, 6.699], [-8.358, -2.34, 7.858], [-3.494, -2.34, 7.858], [-8.358, -7.965, 7.858], [-3.494, -7.965, 7.858], [-8.666, -5.152, 7.859], [-3.802, -5.152, 7.859], [-8.666, -10.777, 7.859], [-13.53, -10.777, 7.859], [-7.222, -0.769, 8.401], [-2.358, -0.769, 8.401], [-7.222, -6.394, 8.401], [-12.085, -6.394, 8.401], [-4.938, -3.582, 8.402], [-9.802, -3.582, 8.402], [-4.938, -9.207, 8.402], [-9.802, -9.207, 8.402], [-5.816, -1.909, 9.159], [-0.953, -1.909, 9.159], [-5.816, -7.534, 9.159], [-10.68, -7.534, 9.159], [-6.343, -4.721, 9.159], [-11.207, -4.721, 9.159], [-6.343, -10.347, 9.159], [-11.207, -10.347, 9.159], [-8.251, -0.735, 10.205], [-3.387, -0.735, 10.205], [-8.237, -6.373, 10.215], [-3.373, -6.373, 10.215], [-8.777, -3.556, 10.209], [-3.913, -3.556, 10.209], [-8.794, -9.176, 10.205], [-13.658, -9.176, 10.205], [-7.315, -4.678, 11.007], [-2.452, -4.678, 11.007], [-7.334, -10.28, 10.986], [-12.198, -10.28, 10.986], [-9.692, -1.86, 10.992], [-4.829, -1.86, 10.992], [-9.708, -7.463, 11.011], [-4.844, -7.463, 11.011], [-5.937, -0.296, 11.531], [-1.073, -0.296, 11.531], [-5.87, -5.87, 11.542], [-10.734, -5.87, 11.542], [-6.237, -3.09, 11.581], [-1.373, -3.09, 11.581], [-6.284, -8.698, 11.494], [-11.148, -8.698, 11.494], [-8.298, -5.114, 12.652], [-3.434, -5.114, 12.652], [-8.321, -10.712, 12.633], [-13.184, -10.712, 12.633], [-8.672, -2.267, 12.654], [-3.808, -2.267, 12.654], [-8.737, -7.914, 12.635], [-3.873, -7.914, 12.635], [-7.3, -3.491, 13.252], [-2.436, -3.491, 13.252], [-7.298, -9.076, 13.295], [-12.162, -9.076, 13.295], [-4.85, -0.635, 13.216], [-9.713, -0.635, 13.216], [-4.841, -6.287, 13.337], [-9.705, -6.287, 13.337], [-5.708, -4.534, 14.058], [-10.572, -4.534, 14.058], [-5.835, -10.28, 13.783], [-10.698, -10.28, 13.783], [-6.344, -1.858, 14.138], [-1.48, -1.858, 14.138], [-6.359, -7.424, 13.751], [-11.222, -7.424, 13.751], [-15.539, -9.957, 15.581], [-13.751, -6.293, 15.807], [-12.318, -2.463, 15.695], [-12.951, -11.204, 15.68], [-11.152, -7.496, 15.586], [-9.444, -3.825, 15.571], [-18.268, -8.75, 15.715], [-16.532, -4.974, 15.604], [-19.81, -12.572, 15.68], [-17.814, -11.204, 15.68], [-16.015, -7.496, 15.586], [-14.307, -3.825, 15.571], [-14.946, -12.572, 15.68], [-13.404, -8.75, 15.715], [-11.668, -4.974, 15.604], [-10.676, -9.957, 15.581], [-8.887, -6.293, 15.807], [-7.454, -2.463, 15.695], [-16.332, -11.844, 17.545], [-14.705, -8.145, 17.581], [-13.085, -4.351, 17.557], [-13.62, -13.151, 17.553], [-11.998, -9.352, 17.558], [-10.383, -5.612, 17.569], [-19.025, -10.652, 17.534], [-17.379, -6.865, 17.561], [-15.795, -3.147, 17.541], [-16.862, -9.352, 17.558], [-15.247, -5.612, 17.569], [-18.483, -13.151, 17.553], [-14.162, -10.652, 17.534], [-12.515, -6.865, 17.561], [-10.931, -3.147, 17.541], [-9.842, -8.145, 17.581], [-8.222, -4.351, 17.557], [-11.468, -11.844, 17.545], [-15.513, -10.001, 19.519], [-13.892, -6.25, 19.519], [-12.271, -2.5, 19.519], [-12.811, -11.251, 19.519], [-11.19, -7.501, 19.519], [-9.569, -3.75, 19.519], [-18.215, -8.751, 19.519], [-16.594, -5.0, 19.519], [-19.836, -12.501, 19.519], [-17.675, -11.251, 19.519], [-16.054, -7.5, 19.519], [-14.432, -3.75, 19.519], [-14.973, -12.501, 19.519], [-13.352, -8.751, 19.519], [-11.73, -5.0, 19.519], [-10.65, -10.001, 19.519], [-9.028, -6.25, 19.519], [-7.407, -2.5, 19.519], [-16.324, -11.876, 21.602], [-14.703, -8.126, 21.602], [-13.081, -4.376, 21.602], [-13.622, -13.126, 21.602], [-12.001, -9.376, 21.602], [-10.379, -5.626, 21.602], [-19.026, -10.626, 21.602], [-17.405, -6.876, 21.602], [-15.783, -3.125, 21.602], [-16.864, -9.376, 21.602], [-15.243, -5.626, 21.602], [-18.486, -13.126, 21.602], [-14.162, -10.626, 21.602], [-12.541, -6.876, 21.602], [-10.92, -3.125, 21.602], [-9.839, -8.126, 21.602], [-8.218, -4.375, 21.602], [-11.46, -11.876, 21.602]]}, "structure_relaxed_by_DFT": {"cell_angstrom": [[-9.727, 0.0, 0.0], [-4.864, -11.25, 0.0], [0.0, 0.0, 27.102]], "elements": ["O", "O", "O", "O", "O", "O", "O", "O", "Mo", "Mo", "Mo", "Mo", "Mo", "Mo", "Mo", "Mo", "O", "O", "O", "O", "O", "O", "O", "O", "O", "O", "O", "O", "O", "O", "O", "O", "Mo", "Mo", "Mo", "Mo", "Mo", "Mo", "Mo", "Mo", "O", "O", "O", "O", "O", "O", "O", "O", "O", "O", "O", "O", "O", "O", "O", "O", "Mo", "Mo", "Mo", "Mo", "Mo", "Mo", "Mo", "Mo", "O", "O", "O", "O", "O", "O", "O", "O", "O", "O", "O", "O", "O", "O", "O", "O", "Mo", "Mo", "Mo", "Mo", "Mo", "Mo", "Mo", "Mo", "O", "O", "O", "O", "O", "O", "O", "O", "Cr", "Cr", "Cr", "Cr", "Cr", "Cr", "Cr", "Cr", "Cr", "Cr", "Cr", "Cr", "Cr", "Cr", "Cr", "Cr", "Cr", "Cr", "Cr", "Cr", "Cr", "Cr", "Cr", "Cr", "Cr", "Cr", "Cr", "Cr", "Cr", "Cr", "Cr", "Cr", "Cr", "Cr", "Cr", "Cr", "Cr", "Cr", "Cr", "Cr", "Cr", "Cr", "Cr", "Cr", "Cr", "Cr", "Cr", "Cr", "Cr", "Cr", "Cr", "Cr", "Cr", "Cr", "Cr", "Cr", "Cr", "Cr", "Cr", "Cr", "Cr", "Cr", "Cr", "Cr", "Cr", "Cr", "Cr", "Cr", "Cr", "Cr", "Cr", "Cr"], "positions_angstrom": [[-8.379, -3.522, 5.5], [-3.515, -3.522, 5.5], [-8.379, -9.148, 5.5], [-13.243, -9.148, 5.5], [-8.644, -0.71, 5.5], [-3.781, -0.71, 5.5], [-8.644, -6.335, 5.5], [-3.781, -6.335, 5.5], [-7.446, -1.902, 6.249], [-2.582, -1.902, 6.249], [-7.446, -7.527, 6.249], [-12.31, -7.527, 6.249], [-9.577, -4.714, 6.249], [-4.713, -4.714, 6.249], [-9.577, -10.34, 6.249], [-4.713, -10.34, 6.249], [-5.938, -3.177, 6.699], [-10.801, -3.177, 6.699], [-5.938, -8.802, 6.699], [-10.801, -8.802, 6.699], [-6.222, -0.364, 6.699], [-1.358, -0.364, 6.699], [-6.222, -5.99, 6.699], [-11.085, -5.99, 6.699], [-8.358, -2.34, 7.858], [-3.494, -2.34, 7.858], [-8.358, -7.965, 7.858], [-3.494, -7.965, 7.858], [-8.666, -5.152, 7.859], [-3.802, -5.152, 7.859], [-8.666, -10.777, 7.859], [-13.53, -10.777, 7.859], [-7.222, -0.769, 8.401], [-2.358, -0.769, 8.401], [-7.222, -6.394, 8.401], [-12.085, -6.394, 8.401], [-4.938, -3.582, 8.402], [-9.802, -3.582, 8.402], [-4.938, -9.207, 8.402], [-9.802, -9.207, 8.402], [-5.816, -1.909, 9.159], [-0.953, -1.909, 9.159], [-5.816, -7.534, 9.159], [-10.68, -7.534, 9.159], [-6.343, -4.721, 9.159], [-11.207, -4.721, 9.159], [-6.343, -10.347, 9.159], [-11.207, -10.347, 9.159], [-8.235, -0.741, 10.205], [-3.372, -0.741, 10.205], [-8.23, -6.37, 10.211], [-3.366, -6.37, 10.211], [-8.781, -3.556, 10.213], [-3.917, -3.556, 10.213], [-8.797, -9.182, 10.205], [-13.661, -9.182, 10.205], [-7.318, -4.681, 10.986], [-2.455, -4.681, 10.986], [-7.331, -10.291, 10.976], [-12.195, -10.291, 10.976], [-9.681, -1.868, 10.978], [-4.817, -1.868, 10.978], [-9.698, -7.489, 10.987], [-4.835, -7.489, 10.987], [-5.929, -0.297, 11.53], [-1.066, -0.297, 11.53], [-5.883, -5.878, 11.548], [-10.747, -5.878, 11.548], [-6.228, -3.095, 11.571], [-1.365, -3.095, 11.571], [-6.274, -8.708, 11.517], [-11.138, -8.708, 11.517], [-8.322, -5.112, 12.645], [-3.458, -5.112, 12.645], [-8.36, -10.721, 12.618], [-13.223, -10.721, 12.618], [-8.639, -2.277, 12.646], [-3.775, -2.277, 12.646], [-8.701, -7.936, 12.622], [-3.837, -7.936, 12.622], [-7.284, -3.522, 13.189], [-2.42, -3.522, 13.189], [-7.285, -9.131, 13.249], [-12.149, -9.131, 13.249], [-4.858, -0.674, 13.172], [-9.721, -0.674, 13.172], [-4.864, -6.362, 13.197], [-9.727, -6.362, 13.197], [-5.818, -4.674, 14.053], [-10.682, -4.674, 14.053], [-5.896, -10.371, 13.836], [-10.76, -10.371, 13.836], [-6.253, -1.941, 14.17], [-1.39, -1.941, 14.17], [-6.327, -7.475, 13.799], [-11.19, -7.475, 13.798], [-15.474, -10.026, 15.674], [-13.874, -6.331, 15.938], [-12.26, -2.546, 15.748], [-12.866, -11.234, 15.734], [-11.182, -7.574, 15.681], [-9.536, -3.855, 15.57], [-18.22, -8.764, 15.834], [-16.604, -5.111, 15.677], [-19.83, -12.564, 15.784], [-17.73, -11.234, 15.734], [-16.046, -7.574, 15.681], [-14.4, -3.855, 15.57], [-14.966, -12.564, 15.784], [-13.356, -8.764, 15.834], [-11.74, -5.111, 15.677], [-10.61, -10.026, 15.674], [-9.01, -6.331, 15.938], [-7.396, -2.546, 15.748], [-16.316, -11.911, 17.836], [-14.714, -8.195, 17.895], [-13.084, -4.402, 17.846], [-13.613, -13.193, 17.815], [-11.987, -9.409, 17.858], [-10.398, -5.67, 17.854], [-19.017, -10.685, 17.853], [-17.395, -6.909, 17.883], [-15.784, -3.185, 17.824], [-16.85, -9.409, 17.858], [-15.261, -5.67, 17.854], [-18.477, -13.193, 17.815], [-14.153, -10.685, 17.853], [-12.531, -6.909, 17.883], [-10.92, -3.185, 17.824], [-9.85, -8.195, 17.895], [-8.22, -4.402, 17.846], [-11.453, -11.911, 17.836], [-15.511, -10.047, 19.951], [-13.89, -6.297, 19.951], [-12.269, -2.547, 19.951], [-12.809, -11.297, 19.951], [-11.188, -7.547, 19.951], [-9.567, -3.797, 19.951], [-18.213, -8.797, 19.951], [-16.592, -5.047, 19.951], [-19.834, -12.547, 19.951], [-17.673, -11.297, 19.951], [-16.052, -7.547, 19.951], [-14.43, -3.797, 19.951], [-14.971, -12.547, 19.951], [-13.35, -8.797, 19.951], [-11.728, -5.047, 19.951], [-10.648, -10.047, 19.951], [-9.026, -6.297, 19.951], [-7.405, -2.547, 19.951], [-16.322, -11.922, 22.034], [-14.701, -8.172, 22.034], [-13.079, -4.422, 22.034], [-13.62, -13.172, 22.034], [-11.999, -9.422, 22.034], [-10.377, -5.672, 22.034], [-19.024, -10.672, 22.034], [-17.403, -6.922, 22.034], [-15.781, -3.172, 22.034], [-16.862, -9.422, 22.034], [-15.241, -5.672, 22.034], [-18.484, -13.172, 22.034], [-14.16, -10.672, 22.034], [-12.539, -6.922, 22.034], [-10.918, -3.172, 22.034], [-9.837, -8.172, 22.034], [-8.216, -4.422, 22.034], [-11.458, -11.922, 22.034]]}, "notes_on_the_results": {"warnings": ["The ceramic's top, from which the height is taken, is at its highest O, and 0.29 Å above the bare face's. Of the atoms in its outer 1 Å, 4 of 8 O have risen by 0.18 to 0.29 Å and 2 of 8 Mo have risen by 0.12 Å. The rest have kept their heights within 0.1 Å."]}, "run_times": ["search of a film's placings with PET-MAD (168 atoms): 139 s on 16 vCPUs (AMD EPYC).", "r²SCAN+rVV10 relaxation of a slab in our DFT code (168 atoms): 2,275 s on 60 vCPUs (Intel Xeon).", "r²SCAN+rVV10 relaxation of a slab in our DFT code, 5 runs (72 to 96 atoms): 26 to 693 s each on 16 vCPUs (AMD EPYC).", "r²SCAN+rVV10 relaxation of a slab in our DFT code (96 atoms): 5,418 s on 16 vCPUs (AMD EPYC).", "r²SCAN+rVV10 relaxation of a slab in our DFT code (96 atoms): 2,829 s on 16 vCPUs (Intel Xeon)."]}